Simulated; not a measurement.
{"formula": "NaYbGeO4", "space_group": "Pnma", "property": "refractive index and optical absorption", "method": {"name": "r²SCAN by independent particles, moved to HSE06's gap, without excitons, local fields, phonons or spin–orbit coupling", "program": "dft", "known_error": "We have no test on compounds of ytterbium, and in our tests on 54 other crystals with direct gaps over 1.2 eV, it missed the refractive index measured below the gap by 3% on average."}, "notes": ["Spin–orbit coupling, which is left out, splits a partly filled f shell, and may change the gap and this spectrum markedly.", "The onsets share the error of HSE06's gap. We have no test on such magnets, and in our tests on 44 magnetic insulators of 3d metals HSE06 missed the measured gap by 0.7 eV on average.", "The remaining notes are on the crystal's structure and ground state.", "r²SCAN binds trivalent Yb too weakly, by about 0.6 eV for each Yb atom beyond its usual error, and divalent YbCl₂ by 0.4, in our tests against measurement. It also puts Yb's filled 4f levels too high, which narrows the gap of a compound of divalent Yb or closes it.", "Beside the open 4f shell of trivalent Ce, Eu or Yb, the gap in r²SCAN usually opens at the 4f levels, and was 4 to 8 times too narrow in our tests on five oxides.", "With spin–orbit coupling a gap in r²SCAN is usually too narrow, so it needn't be nearer the real one than the gap without.", "r²SCAN can choose the wrong magnetic order, or give one to a crystal that really has none."], "caution": "Some of these results are doubtful; see the notes after them.", "structure": {"cell": {"a": 11.28, "b": 6.374, "c": 5.22}, "sites": [["Na", "4a", 0, 0, 0], ["Yb", "4c", 0.2233, 0.25, 0.4984], ["Ge", "4c", 0.4031, 0.25, 0.054], ["O", "4c", 0.0477, 0.25, 0.327], ["O", "4c", 0.3903, 0.25, 0.7242], ["O", "8d", 0.1736, 0.5404, 0.7095]], "relaxed_in": "r²SCAN", "starting_structure": "a calculated one from the Materials Project"}, "values": {"refractive_index_at_long_wavelengths": 1.65, "electronic_permittivity": 2.71, "refractive_index_at_589_nm": 1.66, "refractive_index_at_589_nm_by_polarisation": {"along a": 1.67, "along b": 1.65, "along c": 1.66}, "birefringence_at_long_wavelengths": 0.025, "birefringence_at_589_nm": 0.026, "abbe_number": 73, "onset_of_direct_absorption_at_1_per_μm_eV": 5.11, "onset_above_band_gap_eV": 0.11, "onset_of_direct_absorption_at_10_per_μm_eV": 5.2, "direct_absorption_at_589_nm_per_μm": 0, "efficiency_of_an_ideal_solar_cell_0.5_μm_thick_by_direct_absorption_percent": 0.0}, "ground_state": {"method": "r²SCAN", "program": "dft", "energy_above_hull_meV_per_atom": 0, "magnetic_order": "ferromagnetic", "kind_of_order_is_decided_in_this_method": false}, "notes_on_the_results": {"notes": ["The shift to HSE06's gap, of 4.14 eV, is probably set by d or f levels. It would then be false for the other transitions, and this spectrum far from the real one.", "Every transition is moved up by 4.14 eV, which makes the least direct gap 5.00 eV, as in HSE06. That is also its band gap.", "The transition across r²SCAN's least direct gap, at Γ, is forbidden or nearly so: its Kane energy 2|p|²/m is under 0.01 eV. The first transition at that point whose mean Kane energy is 1 eV or more lies 3.03 eV higher.", "The polarisations' onsets lie close together: their spread, from where one reaches 1 per μm to where all do, is 0.06 eV.", "Up to 12 eV, the mean ε₂, smoothed, has peaks of 0.41 at 5.2 eV, 0.41 at 6.1 eV and 0.38 at 6.9 eV.", "The shift exceeds the gap that it corrects, so the strength of the absorption near the edge is uncertain. Where that absorption is strong, the index is uncertain too, even at long wavelengths. In a magnet one shift for all transitions is crude, and those within an ion's own shell, which colour many such crystals, are missing. r²SCAN misplaces the f levels of Yb, so the transitions from or to them are unreliable.", "The remaining notes are on the crystal's structure and ground state.", "The magnetic order is undecided, since the lowest states are too close to rank with confidence.", "The ground state's band edges weren't searched for again with spin–orbit coupling, so its gap with that may be too wide."]}, "run_times": {"this_property": ["HSE06 single point with band energies (28 atoms, 24 k-points, bands at 4 k-points, spin-polarised): 17 min on 16 vCPUs (AMD EPYC).", "r²SCAN single point with independent-particle optics, 2 runs (28 atoms, 144 k-points, spin-polarised): 2.1 min (1 k-point for the optics, 56 empty bands) and 24 min (102 empty bands) on 16 vCPUs (AMD EPYC).", "Together these used 12 vCPU-hours."]}}